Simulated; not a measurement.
{"formula": "Cu(VO)2(PO4)2", "space_group": "P2_1/c", "property": "band gap", "method": {"name": "HSE06, without phonons or spin–orbit coupling", "program": "dft", "known_error": "In our tests on 44 magnetic insulators of 3d metals, HSE06 missed the measured gap, mostly an edge of absorption, by 0.7 eV on average, and was usually too wide."}, "notes": ["Whether the gap is direct is judged in the zone of the magnetic cell, which is twice as large as the crystal's primitive cell and folds its bands.", "HSE06 can hold up moments and open a false gap in a compound that is really a metal, as many with one d electron or a mixed valence are.", "Excitations within a partly filled d shell can absorb light far below this gap.", "The remaining notes are on the crystal's structure and ground state.", "r²SCAN+U can choose the wrong magnetic order, or give one to a crystal that really has none."], "structure": {"cell": {"a": 6.293, "b": 7.111, "c": 7.645, "beta": 92.23}, "sites": [["Cu", "2a", 0, 0, 0], ["V", "4e", 0.2517, 0.2173, 0.3206], ["P", "4e", 0.2535, 0.6225, 0.1209], ["O", "4e", 0.0584, 0.741, 0.6234], ["O", "4e", 0.2245, 0.1472, 0.1146], ["O", "4e", 0.2339, 0.0083, 0.7789], ["O", "4e", 0.2483, 0.5126, 0.9502], ["O", "4e", 0.4504, 0.7469, 0.1389]], "relaxed_in": "r²SCAN+U (U = 1 eV on V)", "starting_structure": "a guess, made by putting other elements into another crystal's structure, and relaxing or resizing it with learned potentials"}, "values": {"band_gap_eV": 2.77, "gap_type": "direct", "least_direct_gap_eV": 2.77, "sizes_of_the_largest_moments_within_atomic_spheres_μB": {"Cu": 0.77, "V": 0.74}}, "ground_state": {"method": "r²SCAN+U", "program": "dft", "energy_above_hull_meV_per_atom": 0, "band_gap_eV": 0.53, "magnetic_order": "antiferromagnetic"}, "run_times": {"this_property": ["HSE06 single point with band energies (60 atoms, 12 k-points, bands at 6 k-points, spin-polarised): 77 s on 32 vCPUs (AMD EPYC)."]}}